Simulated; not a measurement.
{"material": "amorphous Si₅₃Mg₄₇ oxide", "family": "silicate glasses and oxynitrides", "design": {"base": "Si", "second": "Mg", "second_percent": 47, "third": null, "third_percent": 0, "fourth": null, "fourth_percent": 0, "nitrogen": 0}, "nominal_atomic_percent": {"Mg": 18.58, "O": 60.47, "Si": 20.95}, "method": "One cell of this glass, which learned potentials quenched from the melt and DFT then relaxed. One cell's values scatter about the glass's. Springs kept the hot anions from pairing. So fast a quench leaves more disorder than a real glass has, and the composition may really crystallise or unmix. VASP then calculated the cells in r²SCAN+rVV10 at one k-point, without spin. A cell counts as relaxed if no force is over 0.15 eV/Å. A learned potential proposes how the ions follow a strain or a field, and directions in which it slides are pinned. That can leave one cell's modulus a fifth too high. The moduli are Voigt's averages, an upper bound. Neighbours are counted within 1.32 times the cation's usual distance to its three nearest anions, and their means are over the cations. The mean bond length averages each kind of bond's median. The formation energy is from the elements' crystals and molecules, whose runs had their own cutoff and k-meshes, with no correction. The electrons' responses are plain r²SCAN's. The spectrum is of independent electrons on a finer mesh, with the empty bands raised by HSE06's shift. Tauc's line is fitted where α is 30,000 to 200,000 per cm, and no gap is given where it ends well below the cells' lowest transitions. The index is at 633 nm, from ε∞ in a finite field, with that spectrum's dispersion.", "check_against_measurements": {"summary": "Against measurements on dense films and bulk glasses of oxides and oxynitrides, this method's mean error, and its root-mean-square error in a change, were: density 1% low and 5% (45 cases); Young's modulus 18% low and 21% (29 cases); index 1% high and 3% (34 cases); dielectric constant κ 3% low and 37% (76 cases); Tauc gap 13% low and 23% (31 cases, and 1 with no value). Over amorphous materials of all sorts, they were 1% high and 2% for 50 bond lengths, and 1% high and 13% for 53 coordination numbers. No formation energy or thermal conductivity was compared.", "properties": {"density": {"bar": "met", "least_change_taken_as_resolved": "12%"}, "Young's modulus": {"bar": "missed, with an error in a change of 21% (23% among films), against a bar of 11% and 64% for predicting no change", "least_change_taken_as_resolved": "26%"}, "refractive index": {"bar": "missed, with an error in a change of 4.1% among films, against a bar of 3.5% and 19% for predicting no change", "least_change_taken_as_resolved": "7%"}, "dielectric constant κ": {"bar": "missed, with an error in a change of 37% (45% among films), against a bar of 15% and 90% for predicting no change", "least_change_taken_as_resolved": "57%"}, "Tauc gap": {"bar": "missed, with an error in a change of 23%, against a bar of 9% and 39% for predicting no change", "least_change_taken_as_resolved": "26%"}, "mean bond length": {"bar": "missed, with an error in a change of 2.7% among films, against a bar of 2% and 22% for predicting no change", "least_change_taken_as_resolved": "4%"}, "mean coordination number": {"bar": "missed, with an error in a change of 13% (15% among films), against a bar of 10% and 69% for predicting no change", "least_change_taken_as_resolved": "17%"}}}, "atoms_in_the_cell": {"Mg": 19, "O": 61, "Si": 21}, "density_g_per_cm3": 2.795, "youngs_modulus_gpa": 96.103, "mean_coordination": 4.4, "mean_bond_length_angstrom": 1.842, "formation_energy_ev_per_atom": -2.987, "bulk_modulus_gpa": 68.038, "shear_modulus_gpa": 37.998, "failures": [], "structure_from_the_learned_potential": {"cubic_cell_side_angstrom": 10.662, "positions_angstrom": {"Mg": [[5.788, 10.314, 10.518], [8.125, 2.588, 10.48], [0.035, 3.333, 4.344], [3.203, 9.266, 10.132], [3.292, 7.635, 5.013], [4.143, 5.462, 8.074], [8.4, 4.275, 2.465], [0.386, 8.23, 1.198], [2.863, 10.576, 5.191], [9.93, 3.339, 7.313], [7.936, 5.383, 8.313], [4.466, 5.893, 2.478], [2.57, 2.403, 6.97], [5.457, 7.621, 0.599], [0.117, 6.831, 8.609], [1.151, 0.266, 2.526], [7.659, 9.741, 6.528], [1.969, 1.301, 10.103], [1.549, 5.571, 2.795]], "O": [[6.265, 8.453, 7.177], [9.459, 5.137, 3.832], [10.022, 7.318, 5.332], [3.726, 7.352, 10.004], [7.435, 10.336, 1.512], [2.487, 5.216, 9.347], [1.767, 10.184, 9.253], [6.165, 5.853, 7.709], [2.984, 10.463, 3.245], [9.222, 8.801, 0.031], [9.105, 2.405, 5.438], [3.604, 7.837, 3.111], [4.592, 9.385, 1.149], [0.45, 8.741, 7.451], [5.901, 1.409, 2.996], [6.444, 2.637, 6.159], [3.856, 1.262, 10.424], [0.921, 3.73, 2.726], [6.655, 9.506, 3.921], [2.078, 9.218, 1.254], [7.532, 4.47, 10.024], [6.736, 8.508, 10.115], [8.651, 2.196, 8.519], [6.411, 1.466, 10.011], [4.71, 4.02, 3.15], [4.649, 9.815, 8.839], [8.77, 7.211, 8.661], [3.961, 1.62, 5.624], [6.6, 7.058, 5.13], [5.488, 5.726, 0.704], [0.209, 7.005, 2.716], [4.018, 9.325, 6.137], [6.025, 7.219, 2.543], [10.156, 9.953, 2.015], [4.262, 6.749, 6.445], [2.774, 5.876, 1.357], [4.989, 3.683, 9.946], [1.57, 2.716, 8.727], [7.234, 3.585, 3.973], [10.435, 0.542, 8.128], [4.591, 2.11, 8.006], [8.326, 0.907, 3.548], [1.662, 8.689, 5.12], [9.203, 10.358, 5.691], [8.228, 9.926, 8.498], [8.432, 7.613, 3.342], [2.269, 5.723, 4.606], [8.336, 4.436, 6.59], [1.829, 0.488, 6.741], [6.0, 0.222, 6.804], [1.04, 7.108, 10.324], [0.795, 3.852, 6.014], [3.066, 4.362, 6.877], [9.393, 3.059, 1.365], [0.241, 1.255, 4.09], [10.552, 4.799, 8.57], [1.004, 1.599, 1.089], [9.097, 0.697, 10.509], [1.278, 6.481, 6.83], [6.687, 3.486, 1.508], [0.84, 4.06, 0.215]], "Si": [[6.14, 4.424, 0.172], [9.004, 10.153, 0.97], [5.93, 3.067, 2.981], [9.044, 0.684, 8.851], [4.958, 2.074, 9.621], [1.9, 5.086, 6.039], [5.026, 9.586, 7.32], [1.055, 10.272, 7.823], [0.365, 3.047, 1.383], [6.872, 7.838, 3.706], [9.722, 6.746, 3.819], [6.997, 0.185, 3.032], [0.701, 7.875, 6.051], [7.73, 3.376, 5.564], [1.193, 4.165, 9.321], [2.514, 6.42, 10.534], [5.835, 6.947, 6.577], [8.168, 8.481, 9.441], [5.233, 1.672, 6.56], [9.469, 0.884, 4.703], [3.368, 9.208, 2.28]]}}, "structure_relaxed_by_dft": {"cubic_cell_side_angstrom": 10.64, "positions_angstrom": {"Mg": [[5.794, 10.287, 10.504], [8.106, 2.582, 10.473], [0.034, 3.318, 4.329], [3.203, 9.265, 10.116], [3.295, 7.627, 5.012], [4.156, 5.419, 8.071], [8.36, 4.278, 2.452], [0.39, 8.22, 1.188], [2.862, 10.556, 5.177], [9.918, 3.332, 7.285], [7.945, 5.358, 8.306], [4.448, 5.879, 2.477], [2.569, 2.394, 6.947], [5.442, 7.603, 0.596], [0.117, 6.83, 8.581], [1.162, 0.272, 2.52], [7.657, 9.699, 6.507], [1.958, 1.304, 10.079], [1.547, 5.567, 2.793]], "O": [[6.26, 8.423, 7.168], [9.423, 5.129, 3.822], [10.0, 7.3, 5.32], [3.719, 7.353, 9.986], [7.415, 10.308, 1.516], [2.484, 5.203, 9.328], [1.767, 10.167, 9.23], [6.166, 5.82, 7.707], [2.99, 10.451, 3.24], [9.204, 8.785, 0.034], [9.088, 2.392, 5.432], [3.607, 7.819, 3.108], [4.599, 9.368, 1.154], [0.45, 8.725, 7.434], [5.874, 1.4, 2.999], [6.433, 2.639, 6.158], [3.84, 1.259, 10.416], [0.925, 3.729, 2.721], [6.614, 9.478, 3.923], [2.082, 9.204, 1.25], [7.531, 4.467, 10.025], [6.721, 8.483, 10.094], [8.63, 2.213, 8.505], [6.402, 1.459, 9.991], [4.678, 4.019, 3.158], [4.652, 9.802, 8.831], [8.755, 7.198, 8.632], [3.956, 1.615, 5.599], [6.598, 7.028, 5.123], [5.453, 5.713, 0.693], [0.208, 6.992, 2.702], [4.005, 9.299, 6.132], [6.017, 7.184, 2.532], [10.142, 9.934, 2.025], [4.255, 6.727, 6.447], [2.764, 5.865, 1.353], [4.984, 3.679, 9.894], [1.562, 2.712, 8.7], [7.21, 3.573, 3.962], [10.41, 0.555, 8.112], [4.573, 2.081, 7.987], [8.298, 0.894, 3.56], [1.658, 8.683, 5.093], [9.211, 10.317, 5.69], [8.214, 9.903, 8.479], [8.414, 7.622, 3.328], [2.276, 5.725, 4.593], [8.329, 4.439, 6.569], [1.822, 0.494, 6.716], [6.0, 0.212, 6.779], [1.033, 7.101, 10.296], [0.799, 3.85, 5.993], [3.074, 4.344, 6.863], [9.359, 3.045, 1.383], [0.248, 1.253, 4.075], [10.525, 4.804, 8.529], [0.999, 1.599, 1.084], [9.072, 0.698, 10.492], [1.289, 6.476, 6.812], [6.648, 3.472, 1.504], [0.799, 4.062, 0.203]], "Si": [[6.121, 4.417, 0.167], [8.987, 10.135, 0.979], [5.895, 3.059, 2.982], [9.018, 0.694, 8.832], [4.943, 2.061, 9.6], [1.911, 5.078, 6.025], [5.024, 9.56, 7.311], [1.047, 10.259, 7.803], [0.357, 3.046, 1.382], [6.852, 7.815, 3.699], [9.695, 6.738, 3.804], [6.968, 0.178, 3.035], [0.701, 7.866, 6.029], [7.716, 3.373, 5.55], [1.179, 4.164, 9.293], [2.509, 6.413, 10.509], [5.832, 6.914, 6.572], [8.153, 8.463, 9.419], [5.227, 1.661, 6.541], [9.459, 0.871, 4.699], [3.373, 9.194, 2.28]]}}, "run_times": ["melt and quench on the learned potential PET-MAD-S 1.6 (with VASP's single points, to correct its pressure), 6 runs (99 to 101 atoms): 6,031 to 6,284 s each on 4 vCPUs (AMD EPYC).", "r²SCAN+rVV10 relaxation in VASP, 6 runs (99 to 101 atoms): 242 to 453 s each on 16 vCPUs (AMD EPYC, Intel Xeon).", "r²SCAN response to a field in VASP, 4 runs (99 to 101 atoms): 448 to 1,061 s each on 16 vCPUs (AMD EPYC, Intel Xeon).", "r²SCAN+rVV10 force constants in VASP, 4 runs (99 to 101 atoms): 392 to 610 s each on 16 vCPUs (AMD EPYC, Intel Xeon).", "r²SCAN+rVV10 elastic constants in VASP, 6 runs (99 to 101 atoms): 610 to 1,135 s each on 16 vCPUs (AMD EPYC, Intel Xeon).", "HSE06 levels in VASP, 4 runs (99 to 101 atoms): 79 to 139 s each on 16 vCPUs (AMD EPYC).", "r²SCAN optical spectrum in VASP, 4 runs (99 to 101 atoms): 276 to 463 s each on 16 vCPUs (AMD EPYC, Intel Xeon).", "r²SCAN response to a field in VASP (again, by damped steps, as the Born charges had missed their sum rule) (101 atoms): 1,503 s on 16 vCPUs (AMD EPYC)."]}